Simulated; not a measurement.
{"formula": "C14H12Ag2N8S2", "space_group": "Aea2", "property": "point defect", "of": {"defect": "C vacancy", "site_is_one_of": [["C", "8b", 0.0303, 0.2167, 0.3424], ["C", "8b", 0.0992, 0.4238, 0.6109], ["C", "8b", 0.1241, 0.3623, 0.553], ["C", "8b", 0.1347, 0.496, 0.1491], ["C", "8b", 0.1598, 0.059, 0.7381], ["C", "8b", 0.1953, 0.3853, 0.078], ["C", "8b", 0.2208, 0.4485, 0.1238]]}, "method": {"name": "DD-RSH-CAM supercell at one k-point, with the atoms held where r²SCAN+rVV10 left them after a search in PBEsol, and corrected for its size", "program": "VASP 6.6.1, with our DFT code for the band gap and the permittivities, and pydefect 0.10.1 for the correction"}, "notes": ["Each charge's spin was chosen at a k-point that splits degenerate levels, and in PBEsol unless another came close there, so a higher one may be the true one.", "The remaining notes are on the crystal's structure and ground state.", "r²SCAN+rVV10 puts Cu's and Ag's filled d levels too high, so such a compound's gap is typically 0.6 to 1.1 eV too narrow, and can close."], "caution": "Some of these results are doubtful; see the notes after them.", "structure": {"cell": {"a": 12.312, "b": 21.128, "c": 6.595}, "sites": [["Ag", "8b", 0.2194, 0.2375, -0.0183], ["C", "8b", 0.0303, 0.2167, 0.3424], ["C", "8b", 0.0992, 0.4238, 0.6109], ["C", "8b", 0.1241, 0.3623, 0.553], ["C", "8b", 0.1347, 0.496, 0.1491], ["C", "8b", 0.1598, 0.059, 0.7381], ["C", "8b", 0.1953, 0.3853, 0.078], ["C", "8b", 0.2208, 0.4485, 0.1238], ["N", "8b", 0.0396, 0.4782, 0.0889], ["N", "8b", 0.0504, 0.2548, 0.8632], ["N", "8b", 0.1759, 0.4669, 0.6461], ["N", "8b", 0.2277, 0.3428, 0.5415], ["H", "8b", 0.0153, 0.4383, 0.631], ["H", "8b", 0.0614, 0.3282, 0.5173], ["H", "8b", 0.1096, 0.0952, 0.6666], ["H", "8b", 0.1115, 0.3696, 0.0712], ["H", "8b", 0.1421, 0.059, 0.9008], ["H", "8b", 0.2457, 0.0695, 0.7204], ["S", "8b", 0.1403, 0.1741, 0.3028]], "relaxed_in": "r²SCAN+rVV10", "starting_structure": "a measured one from the Crystallography Open Database"}, "values": {"host_band_gap_eV": 4.18, "stable_charges": [1, 0], "transition_levels": [{"charges": "+1/0", "above_valence_band_eV": 0.81, "below_conduction_band_eV": 3.37}]}, "ground_state": {"method": "r²SCAN+rVV10", "program": "our DFT code", "energy_above_hull_meV_per_atom": 279, "magnetic_order": "none"}, "notes_on_the_results": {"notes": ["Charges from +2 to −2 were calculated, in a supercell of 152 atoms whose images lie 11.1 Å apart. There, at one mean-value k-point, away from Γ, VASP relaxed twelve defect structures with PBEsol, and then, with r²SCAN+rVV10, the best at each charge that the defect held. A relaxation stops, often at its first step in the second functional, once it is predicted to gain under 4 meV more in the first or 8 meV in the second, and that gain is counted. One that runs out of steps may have up to 50 meV left. The size correction (after Kumagai and Oba) uses a static permittivity taken as 4.1 to 5.2 by axis. In our DFT code's perturbation theory with r²SCAN a polar vibration is too near zero in frequency to fix the permittivity, and that vibration is taken as real and very soft. Of the seven sites that C has, only three were calculated.", "VASP then ran DD-RSH-CAM on three of the defect's structures and on the perfect cell, with the atoms held. Those are the states that were stable in r²SCAN or might become so, and the hybrid hasn't tested any other charge. The valence-band top is the perfect cell's highest level, moved by r²SCAN's step from its k-point to the true top, and the gap of 4.2 eV is DD-RSH-CAM's by our DFT code. DD-RSH-CAM's share of exact exchange falls from 100% at short range to 29% at long range, which is the inverse of the crystal's electronic permittivity, and is half way between at 0.4 Å.", "As the Fermi level rises through the gap, the defect's charge goes from +1 to 0. (+1/0) lies 0.81 eV above the valence-band top and 3.37 eV below the conduction-band bottom. No negative state was found to be stable in the gap.", "Counting from the valence-band top, the study from r²SCAN+rVV10's energies, in HSE06's gap of 2.6 eV, has (+1/0) at 0.58 eV. That puts (+1/0) 1.97 eV below HSE06's conduction-band bottom.", "At a charge of 0, with two unpaired electrons and 70% of the atoms' spin on one N, its nearest N (at first 1.17 Å away) moves about 0.4 Å inwards, and one N and one S have formed a bond of 1.57 Å. At a charge of +1, with one unpaired electron and 79% of the atoms' spin on one N, its nearest N (at first 1.17 Å away) moves about 0.45 Å inwards, and one N and one S have formed a bond of 1.52 Å.", "At a charge of +1, DD-RSH-CAM leaves a force of 1.9 eV/Å, net of any in the perfect cell, on an atom, so that state might gain up to some tenths of an eV by relaxing.", "It didn't settle on every site, so a lower one may have been missed.", "The remaining notes are on the crystal's structure and ground state.", "Its volume ends 8% smaller and its cell's c ends 6% shorter than in the measured structure from which it began."], "on_the_method": {"known_error": "This sort of defect wasn't checked systematically, but donors' levels deeper than 0.1 eV were 0.4 eV from measured ones on average, and anion vacancies' 0.2 eV."}}, "run_times": {"this_property": ["Our DFT code, r²SCAN DFPT permittivity and Born charges with their ground state (76 atoms, 24 k-points, further k-points of its own for the field's response): 2.1 min on 16 vCPUs (Intel Xeon).", "Our DFT code, RPA@r²SCAN dielectric matrix at one q-point with its ground state (76 atoms, 3 k-points, 3,578 empty bands, 100 eV screening cutoff): 14 min on 16 vCPUs (Intel Xeon).", "Our DFT code, DD-RSH-CAM single point (76 atoms, 12 k-points): 4.2 min on 32 vCPUs (Intel Xeon).", "Our DFT code, r²SCAN single point, 2 runs (76 atoms): 12 s (12 k-points) and 24 s (48 k-points) on 16 vCPUs (AMD EPYC).", "Our DFT code, r²SCAN single point with band energies, 3 runs (76 atoms): from 19 s (12 k-points, bands at 9 k-points) to 30 s (12 k-points, bands at 35 k-points) on 16 vCPUs, summing to 78 s.", "Our DFT code, HSE06 single point (76 atoms, 12 k-points): 3.8 min on 32 vCPUs (Intel Xeon).", "Our DFT code, r²SCAN DFPT Γ-point phonons, permittivity and Born charges with their ground state (76 atoms, 24 k-points, further k-points of its own for the field's response): 14 min on 16 vCPUs (Intel Xeon).", "pydefect, finite-size charge corrections, 12 runs: 2 to 4 s each on 4 vCPUs, summing to 42 s.", "Its runs, timed or not, include those on the perfect crystal, and the semilocal search for the defect's structures."]}}